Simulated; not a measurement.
{"formula": "Ta4Mo3Mn", "space_group": "P4/mmm", "property": "Bader charges", "method": {"name": "r²SCAN, with Bader's analysis of the density", "program": "our DFT code", "known_error": "In our tests on over 100 crystals, our DFT code's and VASP's mean charges of an element differed by 0.01 e in the median, and by about 0.3 e at most, in perchlorates, where our DFT code's match a calculation with all the electrons."}, "notes": ["Sites are numbered by element in the order of the structure's list, and are given only where an element's atoms differ by 0.05 e or more.", "A Bader charge is not an oxidation state: in a salt it's usually smaller, and in an alloy it also counts how the atoms share the space.", "Our own script averages the atoms' charges, and gives any maximum of the density on a bond between two like atoms of a non-metal or metalloid to those atoms.", "Electrons between the atoms, as in an electride, count as an atom's unless the density has a maximum there.", "The values leave out spin–orbit coupling."], "values": {"mean_charges_e": {"Ta": 0.6, "Mo": -0.58, "Mn": -0.67}, "charges_of_unlike_sites_e": {"Ta1": 0.57, "Ta2": 0.64}, "mean_basin_volumes_Å3": {"Ta": 15.3, "Mo": 17.5, "Mn": 14.6}}, "structure": {"cell": {"a": 3.175, "c": 12.737}, "sites": [["Ta", "2g", 0, 0, 0.1281], ["Ta", "2g", 0, 0, 0.3822], ["Mo", "1c", 0.5, 0.5, 0], ["Mo", "2h", 0.5, 0.5, 0.2548], ["Mn", "1d", 0.5, 0.5, 0.5]], "relaxed_in": "r²SCAN", "starting_structure": "a calculated one from the Alexandria database"}, "ground_state": {"method": "r²SCAN", "program": "our DFT code", "energy_above_hull_meV_per_atom": 34, "magnetic_order": "none"}, "run_times": {"this_property": ["Our DFT code, r²SCAN single point with Bader charges (8 atoms, 676 k-points): 38 s on 4 vCPUs (AMD EPYC)."]}}